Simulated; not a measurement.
{"material": "amorphous Sc₀.₉Si₀.₁O₁.₅₅ on GaN", "family": "amorphous insulators on GaN and silicon carbide", "design": {"channel": "GaN", "host": "Sc", "guest": "Si", "share": 0.1, "nitrogen": 0}, "what": "one periodic stack of amorphous Sc₀.₉Si₀.₁O₁.₅₅ and GaN(0001), with two interfaces", "formula": "Ga120Sc40H18N120O77Si4", "method": "Quenched from the melt with the learned potential PET-MAD, and partly relaxed in r²SCAN with the channel's inner planes held. The barriers use this stack's line-up, HSE06 edges for the channel, and dielectric-dependent PBE0 edges for the vibrating glass. The channel is two mirrored halves, whose backs are capped with hydrogen and face each other across a gap.", "check_against_measurements": {"summary": "Barriers for holes were compared with 18 photoemission values from three groups, mostly of simple oxides on GaN. A change of insulator within one group's values was 0.63 eV off, against 1.03 eV for predicting no change, but among the metal oxides alone it was hardly better than predicting no change. Barriers for electrons failed the same check (1.6 eV off, no better than no change), and oxynitrides, the interface's own dipole and the other properties are unchecked.", "properties": {"barrier for holes": {"bar": "missed, with an error in a change of 0.63 eV, where 0.5 was allowed and predicting no change gives 1.03", "least_change_taken_as_resolved": "0.65 eV"}}, "failed": {"barrier for electrons": "an error in a change of 1.63 eV, against a bar of 0.50 and 1.60 for predicting no change"}}, "caveats": ["The hybrid's gaps of these glasses can miss those of real films by about 2 eV either way. Silica's is 9.9 eV against a measured 8.9 (Afanas'ev and Stesmans, 2000), and MgO's barriers on GaN are 2.3 eV for holes and 0.1 for electrons, against a measured 1.2 and 2.8 (Supardan and colleagues, 2019)."], "caution": "Some of these results are doubtful; see the notes after them.", "quench_ps": 13.8, "barriers_ev": {"electrons": 1.813, "holes": 1.198}, "r2scan_gap_at_one_k_point_ev": 2.272, "largest_force_left_ev_angstrom": 0.072, "structure_from_learned_potential": {"lattice_angstrom": [[9.567, 5.524, 0.0], [-9.567, 5.524, 0.0], [0.0, 0.0, 46.796]], "sites_fractional": [["Ga", 0.9978, 0.4942, 0.6017], ["Ga", 0.159, 0.8252, 0.5985], ["Ga", 0.9902, 0.9921, 0.599], ["Ga", 0.1622, 0.3273, 0.5992], ["Ga", 0.3289, 0.659, 0.5981], ["Ga", 0.3287, 0.158, 0.5988], ["Ga", 0.4958, 0.4943, 0.5997], ["Ga", 0.6612, 0.8306, 0.5988], ["Ga", 0.4921, 0.9907, 0.5971], ["Ga", 0.6626, 0.3275, 0.5988], ["Ga", 0.833, 0.661, 0.6018], ["Ga", 0.829, 0.1627, 0.6013], ["N", 0.1627, 0.6589, 0.5858], ["N", 0.3271, 0.9918, 0.5847], ["N", 0.1612, 0.1606, 0.586], ["N", 0.3297, 0.493, 0.5857], ["N", 0.4944, 0.8257, 0.5844], ["N", 0.4948, 0.3277, 0.5858], ["N", 0.6654, 0.6633, 0.5876], ["N", 0.826, 0.997, 0.5856], ["N", 0.6613, 0.1595, 0.5863], ["N", 0.832, 0.4949, 0.5864], ["N", 0.9928, 0.8271, 0.5857], ["N", 0.9959, 0.3282, 0.5866], ["Ga", 0.1658, 0.6652, 0.5441], ["Ga", 0.3324, 0.999, 0.5435], ["Ga", 0.1659, 0.166, 0.5442], ["Ga", 0.333, 0.4989, 0.5439], ["Ga", 0.4995, 0.8323, 0.5433], ["Ga", 0.4994, 0.3326, 0.5441], ["Ga", 0.6673, 0.6664, 0.5448], ["Ga", 0.8324, 0.0003, 0.5441], ["Ga", 0.6668, 0.166, 0.5442], ["Ga", 0.834, 0.5, 0.5446], ["Ga", 0.9986, 0.8324, 0.5441], ["Ga", 0.9993, 0.333, 0.5446], ["N", 0.0, 0.5, 0.5304], ["N", 0.1667, 0.8333, 0.5304], ["N", 0.0, 0.0, 0.5304], ["N", 0.1667, 0.3333, 0.5304], ["N", 0.3333, 0.6667, 0.5304], ["N", 0.3333, 0.1667, 0.5304], ["N", 0.5, 0.5, 0.5304], ["N", 0.6667, 0.8333, 0.5304], ["N", 0.5, 0.0, 0.5304], ["N", 0.6667, 0.3333, 0.5304], ["N", 0.8333, 0.6667, 0.5304], ["N", 0.8333, 0.1667, 0.5304], ["Ga", 0.0, 0.5, 0.4886], ["Ga", 0.1667, 0.8333, 0.4886], ["Ga", 0.0, 0.0, 0.4886], ["Ga", 0.1667, 0.3333, 0.4886], ["Ga", 0.3333, 0.6667, 0.4886], ["Ga", 0.3333, 0.1667, 0.4886], ["Ga", 0.5, 0.5, 0.4886], ["Ga", 0.6667, 0.8333, 0.4886], ["Ga", 0.5, 0.0, 0.4886], ["Ga", 0.6667, 0.3333, 0.4886], ["Ga", 0.8333, 0.6667, 0.4886], ["Ga", 0.8333, 0.1667, 0.4886], ["N", 0.1667, 0.6667, 0.4749], ["N", 0.3333, 1.0, 0.4749], ["N", 0.1667, 0.1667, 0.4749], ["N", 0.3333, 0.5, 0.4749], ["N", 0.5, 0.8333, 0.4749], ["N", 0.5, 0.3333, 0.4749], ["N", 0.6667, 0.6667, 0.4749], ["N", 0.8333, 1.0, 0.4749], ["N", 0.6667, 0.1667, 0.4749], ["N", 0.8333, 0.5, 0.4749], ["N", 0.0, 0.8333, 0.4749], ["N", 1.0, 0.3333, 0.4749], ["Ga", 0.1667, 0.6667, 0.4331], ["Ga", 0.3333, 1.0, 0.4331], ["Ga", 0.1667, 0.1667, 0.4331], ["Ga", 0.3333, 0.5, 0.4331], ["Ga", 0.5, 0.8333, 0.4331], ["Ga", 0.5, 0.3333, 0.4331], ["Ga", 0.6667, 0.6667, 0.4331], ["Ga", 0.8333, 1.0, 0.4331], ["Ga", 0.6667, 0.1667, 0.4331], ["Ga", 0.8333, 0.5, 0.4331], ["Ga", 0.0, 0.8333, 0.4331], ["Ga", 1.0, 0.3333, 0.4331], ["N", 0.0, 0.5, 0.4194], ["N", 0.1667, 0.8333, 0.4194], ["N", 0.0, 0.0, 0.4194], ["N", 0.1667, 0.3333, 0.4194], ["N", 0.3333, 0.6667, 0.4194], ["N", 0.3333, 0.1667, 0.4194], ["N", 0.5, 0.5, 0.4194], ["N", 0.6667, 0.8333, 0.4194], ["N", 0.5, 0.0, 0.4194], ["N", 0.6667, 0.3333, 0.4194], ["N", 0.8333, 0.6667, 0.4194], ["N", 0.8333, 0.1667, 0.4194], ["Ga", 0.0, 0.5, 0.3776], ["Ga", 0.1667, 0.8333, 0.3776], ["Ga", 0.0, 0.0, 0.3776], ["Ga", 0.1667, 0.3333, 0.3776], ["Ga", 0.3333, 0.6667, 0.3776], ["Ga", 0.3333, 0.1667, 0.3776], ["Ga", 0.5, 0.5, 0.3776], ["Ga", 0.6667, 0.8333, 0.3776], ["Ga", 0.5, 0.0, 0.3776], ["Ga", 0.6667, 0.3333, 0.3776], ["Ga", 0.8333, 0.6667, 0.3776], ["Ga", 0.8333, 0.1667, 0.3776], ["N", 0.1667, 0.6667, 0.3639], ["N", 0.3333, 1.0, 0.3639], ["N", 0.1667, 0.1667, 0.3639], ["N", 0.3333, 0.5, 0.3639], ["N", 0.5, 0.8333, 0.3639], ["N", 0.5, 0.3333, 0.3639], ["N", 0.6667, 0.6667, 0.3639], ["N", 0.8333, 1.0, 0.3639], ["N", 0.6667, 0.1667, 0.3639], ["N", 0.8333, 0.5, 0.3639], ["N", 0.0, 0.8333, 0.3639], ["N", 1.0, 0.3333, 0.3639], ["H", 0.3333, 1.0, 0.3421], ["H", 0.1667, 0.1667, 0.3421], ["H", 0.3333, 0.5, 0.3421], ["H", 0.5, 0.8333, 0.3421], ["H", 0.6667, 0.6667, 0.3421], ["H", 0.6667, 0.1667, 0.3421], ["H", 0.8333, 0.5, 0.3421], ["H", 0.0, 0.8333, 0.3421], ["H", 1.0, 0.3333, 0.3421], ["Ga", 0.9999, 0.5002, 0.9985], ["Ga", 0.1664, 0.8337, 0.9987], ["Ga", 0.0021, 0.0011, 0.9995], ["Ga", 0.1665, 0.3323, 0.0013], ["Ga", 0.3358, 0.6738, 0.0023], ["Ga", 0.3329, 0.1648, 0.9995], ["Ga", 0.5106, 0.5008, 0.0017], ["Ga", 0.6679, 0.8318, 0.0006], ["Ga", 0.5016, 0.0002, 0.9998], ["Ga", 0.6692, 0.334, 0.9991], ["Ga", 0.834, 0.666, 0.9981], ["Ga", 0.8359, 0.1666, 0.9998], ["N", 0.1644, 0.6669, 0.0134], ["N", 0.3331, 0.9976, 0.0133], ["N", 0.1691, 0.1675, 0.0141], ["N", 0.338, 0.5022, 0.0127], ["N", 0.5031, 0.8367, 0.0148], ["N", 0.5012, 0.3296, 0.0136], ["N", 0.6722, 0.6684, 0.0144], ["N", 0.8366, 0.0014, 0.0137], ["N", 0.6691, 0.1674, 0.013], ["N", 0.8335, 0.4996, 0.0133], ["N", 0.0004, 0.8333, 0.0126], ["N", 0.0006, 0.3346, 0.0135], ["Ga", 0.1655, 0.6667, 0.0553], ["Ga", 0.3332, 0.9993, 0.0551], ["Ga", 0.1671, 0.1664, 0.0555], ["Ga", 0.3341, 0.5002, 0.0553], ["Ga", 0.501, 0.8344, 0.0559], ["Ga", 0.5003, 0.3322, 0.0554], ["Ga", 0.6683, 0.6674, 0.0557], ["Ga", 0.8341, 0.0005, 0.0553], ["Ga", 0.6671, 0.167, 0.0551], ["Ga", 0.8333, 0.5001, 0.0549], ["Ga", 0.9998, 0.833, 0.0547], ["Ga", 0.9996, 0.3338, 0.0553], ["N", 0.0, 0.5, 0.0692], ["N", 0.1667, 0.8333, 0.0692], ["N", 0.0, 0.0, 0.0692], ["N", 0.1667, 0.3333, 0.0692], ["N", 0.3333, 0.6667, 0.0692], ["N", 0.3333, 0.1667, 0.0692], ["N", 0.5, 0.5, 0.0692], ["N", 0.6667, 0.8333, 0.0692], ["N", 0.5, 0.0, 0.0692], ["N", 0.6667, 0.3333, 0.0692], ["N", 0.8333, 0.6667, 0.0692], ["N", 0.8333, 0.1667, 0.0692], ["Ga", 0.0, 0.5, 0.111], ["Ga", 0.1667, 0.8333, 0.111], ["Ga", 0.0, 0.0, 0.111], ["Ga", 0.1667, 0.3333, 0.111], ["Ga", 0.3333, 0.6667, 0.111], ["Ga", 0.3333, 0.1667, 0.111], ["Ga", 0.5, 0.5, 0.111], ["Ga", 0.6667, 0.8333, 0.111], ["Ga", 0.5, 0.0, 0.111], ["Ga", 0.6667, 0.3333, 0.111], ["Ga", 0.8333, 0.6667, 0.111], ["Ga", 0.8333, 0.1667, 0.111], ["N", 0.1667, 0.6667, 0.1247], ["N", 0.3333, 1.0, 0.1247], ["N", 0.1667, 0.1667, 0.1247], ["N", 0.3333, 0.5, 0.1247], ["N", 0.5, 0.8333, 0.1247], ["N", 0.5, 0.3333, 0.1247], ["N", 0.6667, 0.6667, 0.1247], ["N", 0.8333, 1.0, 0.1247], ["N", 0.6667, 0.1667, 0.1247], ["N", 0.8333, 0.5, 0.1247], ["N", 0.0, 0.8333, 0.1247], ["N", 1.0, 0.3333, 0.1247], ["Ga", 0.1667, 0.6667, 0.1665], ["Ga", 0.3333, 1.0, 0.1665], ["Ga", 0.1667, 0.1667, 0.1665], ["Ga", 0.3333, 0.5, 0.1665], ["Ga", 0.5, 0.8333, 0.1665], ["Ga", 0.5, 0.3333, 0.1665], ["Ga", 0.6667, 0.6667, 0.1665], ["Ga", 0.8333, 1.0, 0.1665], ["Ga", 0.6667, 0.1667, 0.1665], ["Ga", 0.8333, 0.5, 0.1665], ["Ga", 0.0, 0.8333, 0.1665], ["Ga", 1.0, 0.3333, 0.1665], ["N", 0.0, 0.5, 0.1802], ["N", 0.1667, 0.8333, 0.1802], ["N", 0.0, 0.0, 0.1802], ["N", 0.1667, 0.3333, 0.1802], ["N", 0.3333, 0.6667, 0.1802], ["N", 0.3333, 0.1667, 0.1802], ["N", 0.5, 0.5, 0.1802], ["N", 0.6667, 0.8333, 0.1802], ["N", 0.5, 0.0, 0.1802], ["N", 0.6667, 0.3333, 0.1802], ["N", 0.8333, 0.6667, 0.1802], ["N", 0.8333, 0.1667, 0.1802], ["Ga", 0.0, 0.5, 0.222], ["Ga", 0.1667, 0.8333, 0.222], ["Ga", 0.0, 0.0, 0.222], ["Ga", 0.1667, 0.3333, 0.222], ["Ga", 0.3333, 0.6667, 0.222], ["Ga", 0.3333, 0.1667, 0.222], ["Ga", 0.5, 0.5, 0.222], ["Ga", 0.6667, 0.8333, 0.222], ["Ga", 0.5, 0.0, 0.222], ["Ga", 0.6667, 0.3333, 0.222], ["Ga", 0.8333, 0.6667, 0.222], ["Ga", 0.8333, 0.1667, 0.222], ["N", 0.1667, 0.6667, 0.2357], ["N", 0.3333, 1.0, 0.2357], ["N", 0.1667, 0.1667, 0.2357], ["N", 0.3333, 0.5, 0.2357], ["N", 0.5, 0.8333, 0.2357], ["N", 0.5, 0.3333, 0.2357], ["N", 0.6667, 0.6667, 0.2357], ["N", 0.8333, 1.0, 0.2357], ["N", 0.6667, 0.1667, 0.2357], ["N", 0.8333, 0.5, 0.2357], ["N", 0.0, 0.8333, 0.2357], ["N", 1.0, 0.3333, 0.2357], ["H", 0.3333, 1.0, 0.2575], ["H", 0.1667, 0.1667, 0.2575], ["H", 0.3333, 0.5, 0.2575], ["H", 0.5, 0.8333, 0.2575], ["H", 0.6667, 0.6667, 0.2575], ["H", 0.6667, 0.1667, 0.2575], ["H", 0.8333, 0.5, 0.2575], ["H", 0.0, 0.8333, 0.2575], ["H", 1.0, 0.3333, 0.2575], ["Sc", 0.3545, 0.5146, 0.9518], ["Sc", 0.4256, 0.211, 0.7147], ["O", 0.4469, 0.8136, 0.6839], ["O", 0.5869, 0.8281, 0.7355], ["Sc", 0.493, 0.1794, 0.9363], ["Sc", 0.2872, 0.9551, 0.6615], ["O", 0.8325, 0.2354, 0.7774], ["O", 0.5939, 0.1817, 0.7361], ["O", 0.5067, 0.0022, 0.9598], ["Sc", 0.7674, 0.4014, 0.7192], ["O", 0.1702, 0.6623, 0.9113], ["Sc", 0.8368, 0.3421, 0.9351], ["O", 0.1724, 0.3442, 0.9612], ["O", 0.6802, 0.1567, 0.9088], ["O", 0.4558, 0.737, 0.8556], ["Si", 0.6083, 0.7182, 0.7143], ["O", 0.6903, 0.043, 0.6886], ["O", 0.3386, 0.6791, 0.9627], ["Sc", 0.5066, 0.8848, 0.8266], ["O", 0.9857, 0.3155, 0.9085], ["Sc", 0.5376, 0.9829, 0.7166], ["O", 0.3331, 0.8504, 0.7358], ["O", 0.3579, 0.0043, 0.9125], ["O", 0.7042, 0.7102, 0.904], ["O", 0.6626, 0.6494, 0.7391], ["O", 0.7439, 0.4701, 0.7588], ["O", 0.61, 0.3704, 0.6945], ["O", 0.9647, 0.9942, 0.6375], ["O", 0.1485, 0.9886, 0.685], ["Sc", 0.6713, 0.9836, 0.9409], ["O", 0.1686, 0.3271, 0.6398], ["O", 0.2236, 0.398, 0.8663], ["O", 0.0109, 0.4927, 0.6415], ["O", 0.0782, 0.7705, 0.761], ["Sc", 0.2881, 0.4035, 0.7263], ["O", 0.4778, 0.5812, 0.7862], ["O", 0.7204, 0.7932, 0.6893], ["O", 0.6348, 0.8535, 0.6384], ["O", 0.299, 0.2139, 0.8474], ["Sc", 0.0261, 0.1803, 0.938], ["O", 0.9844, 0.4982, 0.9593], ["O", 0.6797, 0.0154, 0.8576], ["Sc", 0.153, 0.8672, 0.7218], ["O", 0.5006, 0.3381, 0.9103], ["O", 0.6651, 0.8384, 0.9623], ["Sc", 0.2848, 0.8513, 0.7781], ["O", 0.8307, 0.4986, 0.9141], ["O", 0.8636, 0.8851, 0.8632], ["Si", 0.3197, 0.5666, 0.7846], ["O", 0.8377, 0.7846, 0.7841], ["Sc", 0.3348, 0.4721, 0.6646], ["Sc", 0.5128, 0.008, 0.8846], ["Sc", 0.1648, 0.4909, 0.8955], ["O", 0.4533, 0.5906, 0.7026], ["O", 0.8444, 0.3334, 0.6884], ["Sc", 0.0032, 0.646, 0.6643], ["O", 0.961, 0.1814, 0.8486], ["O", 0.8319, 0.6498, 0.959], ["O", 0.1379, 0.8006, 0.637], ["O", 0.2513, 0.0678, 0.7363], ["Sc", 0.3783, 0.1127, 0.8216], ["O", 0.5214, 0.5052, 0.962], ["O", 0.2987, 0.1153, 0.6371], ["Sc", 0.1658, 0.0041, 0.934], ["O", 0.2141, 0.9671, 0.8007], ["O", 0.846, 0.9988, 0.9107], ["Sc", 0.6546, 0.7746, 0.7741], ["Si", 0.4805, 0.8194, 0.6502], ["O", 0.494, 0.4866, 0.6398], ["O", 0.1846, 0.4753, 0.6913], ["O", 0.8255, 0.1722, 0.641], ["O", 0.4568, 0.0758, 0.688], ["O", 0.4293, 0.0035, 0.8477], ["Sc", 0.5583, 0.4434, 0.7731], ["Sc", 0.0423, 0.9344, 0.7792], ["O", 0.8427, 0.1686, 0.9592], ["Sc", 0.9922, 0.6609, 0.9337], ["Sc", 0.3276, 0.304, 0.888], ["Sc", 0.8628, 0.6804, 0.7465], ["O", 0.9857, 0.8454, 0.9117], ["O", 0.3332, 0.7114, 0.7973], ["Sc", 0.6373, 0.1966, 0.7777], ["O", 0.4244, 0.356, 0.7433], ["O", 0.1039, 0.2469, 0.7416], ["Sc", 0.8417, 0.9882, 0.831], ["O", 0.3613, 0.5276, 0.9097], ["O", 0.1639, 0.8313, 0.9577], ["Sc", 0.2901, 0.6745, 0.7104], ["O", 0.6487, 0.32, 0.638], ["O", 0.897, 0.6085, 0.7078], ["O", 0.4802, 0.0073, 0.7918], ["O", 0.1704, 0.1687, 0.9117], ["Sc", 0.6523, 0.48, 0.6588], ["O", 0.8316, 0.631, 0.6414], ["O", 0.2759, 0.5573, 0.7504], ["Sc", 0.1601, 0.2715, 0.8341], ["Sc", 0.8385, 0.1438, 0.8827], ["Sc", 0.087, 0.0885, 0.7174], ["Sc", 0.1446, 0.1335, 0.6571], ["Sc", 0.3266, 0.8201, 0.9358], ["O", 0.5067, 0.8566, 0.9116], ["Sc", 0.0002, 0.3299, 0.6675], ["O", 0.2915, 0.288, 0.6908], ["O", 0.332, 0.144, 0.9604], ["O", 0.9763, 0.9045, 0.7356], ["Sc", 0.5204, 0.7065, 0.8904], ["Si", 0.8552, 0.8561, 0.8975], ["O", 0.3649, 0.6636, 0.638], ["Sc", 0.6705, 0.1898, 0.667], ["O", 0.528, 0.281, 0.7978], ["O", 0.6656, 0.3301, 0.9585], ["O", 0.9938, 0.1392, 0.6844], ["O", 0.1775, 0.7518, 0.6899], ["Sc", 0.0136, 0.2538, 0.7772], ["O", 0.6728, 0.9005, 0.8052], ["O", 0.0323, 0.0295, 0.9606], ["O", 0.1993, 0.4147, 0.799], ["Sc", 0.6714, 0.5191, 0.9321], ["O", 0.4597, 0.9474, 0.637], ["O", 0.015, 0.0941, 0.7997], ["Sc", 0.8086, 0.9786, 0.6673]]}, "structure_after_r2scan": {"lattice_angstrom": [[9.567, 5.524, 0.0], [-9.567, 5.524, 0.0], [0.0, 0.0, 46.796]], "sites_fractional": [["Ga", 0.0002, 0.4978, 0.6019], ["Ga", 0.1617, 0.8287, 0.5987], ["Ga", 0.9925, 0.9956, 0.5993], ["Ga", 0.1646, 0.3311, 0.5995], ["Ga", 0.3316, 0.6629, 0.5984], ["Ga", 0.3307, 0.1612, 0.5988], ["Ga", 0.498, 0.4972, 0.5997], ["Ga", 0.6635, 0.834, 0.599], ["Ga", 0.4942, 0.9943, 0.5971], ["Ga", 0.6648, 0.3309, 0.5989], ["Ga", 0.8356, 0.6641, 0.6016], ["Ga", 0.8313, 0.1661, 0.6016], ["N", 0.1652, 0.6623, 0.586], ["N", 0.3291, 0.995, 0.5848], ["N", 0.1633, 0.164, 0.5861], ["N", 0.332, 0.4968, 0.5859], ["N", 0.4967, 0.8289, 0.5845], ["N", 0.497, 0.3307, 0.5858], ["N", 0.6675, 0.6665, 0.5876], ["N", 0.828, 1.0, 0.5858], ["N", 0.6635, 0.1627, 0.5864], ["N", 0.8343, 0.4979, 0.5864], ["N", 0.9953, 0.8305, 0.5859], ["N", 0.998, 0.3314, 0.5868], ["Ga", 0.1661, 0.6656, 0.5443], ["Ga", 0.3325, 0.9993, 0.5436], ["Ga", 0.1661, 0.1664, 0.5443], ["Ga", 0.3331, 0.4993, 0.5441], ["Ga", 0.4997, 0.8326, 0.5434], ["Ga", 0.4996, 0.333, 0.5441], ["Ga", 0.6676, 0.6669, 0.5449], ["Ga", 0.8327, 0.0007, 0.5443], ["Ga", 0.6671, 0.1664, 0.5443], ["Ga", 0.8343, 0.5003, 0.5447], ["Ga", 0.9989, 0.8328, 0.5443], ["Ga", 0.9995, 0.3333, 0.5448], ["N", 0.0, 0.5, 0.5304], ["N", 0.1667, 0.8333, 0.5304], ["N", 0.0, 0.0, 0.5304], ["N", 0.1667, 0.3333, 0.5304], ["N", 0.3333, 0.6667, 0.5304], ["N", 0.3333, 0.1667, 0.5304], ["N", 0.5, 0.5, 0.5304], ["N", 0.6667, 0.8333, 0.5304], ["N", 0.5, 0.0, 0.5304], ["N", 0.6667, 0.3333, 0.5304], ["N", 0.8333, 0.6667, 0.5304], ["N", 0.8333, 0.1667, 0.5304], ["Ga", 0.0, 0.5, 0.4886], ["Ga", 0.1667, 0.8333, 0.4886], ["Ga", 0.0, 0.0, 0.4886], ["Ga", 0.1667, 0.3333, 0.4886], ["Ga", 0.3333, 0.6667, 0.4886], ["Ga", 0.3333, 0.1667, 0.4886], ["Ga", 0.5, 0.5, 0.4886], ["Ga", 0.6667, 0.8333, 0.4886], ["Ga", 0.5, 0.0, 0.4886], ["Ga", 0.6667, 0.3333, 0.4886], ["Ga", 0.8333, 0.6667, 0.4886], ["Ga", 0.8333, 0.1667, 0.4886], ["N", 0.1667, 0.6667, 0.4749], ["N", 0.3333, 1.0, 0.4749], ["N", 0.1667, 0.1667, 0.4749], ["N", 0.3333, 0.5, 0.4749], ["N", 0.5, 0.8333, 0.4749], ["N", 0.5, 0.3333, 0.4749], ["N", 0.6667, 0.6667, 0.4749], ["N", 0.8333, 1.0, 0.4749], ["N", 0.6667, 0.1667, 0.4749], ["N", 0.8333, 0.5, 0.4749], ["N", 0.0, 0.8333, 0.4749], ["N", 1.0, 0.3333, 0.4749], ["Ga", 0.1667, 0.6667, 0.4331], ["Ga", 0.3333, 1.0, 0.4331], ["Ga", 0.1667, 0.1667, 0.4331], ["Ga", 0.3333, 0.5, 0.4331], ["Ga", 0.5, 0.8333, 0.4331], ["Ga", 0.5, 0.3333, 0.4331], ["Ga", 0.6667, 0.6667, 0.4331], ["Ga", 0.8333, 1.0, 0.4331], ["Ga", 0.6667, 0.1667, 0.4331], ["Ga", 0.8333, 0.5, 0.4331], ["Ga", 0.0, 0.8333, 0.4331], ["Ga", 1.0, 0.3333, 0.4331], ["N", 0.0, 0.5, 0.4194], ["N", 0.1667, 0.8333, 0.4194], ["N", 0.0, 0.0, 0.4194], ["N", 0.1667, 0.3333, 0.4194], ["N", 0.3333, 0.6667, 0.4194], ["N", 0.3333, 0.1667, 0.4194], ["N", 0.5, 0.5, 0.4194], ["N", 0.6667, 0.8333, 0.4194], ["N", 0.5, 0.0, 0.4194], ["N", 0.6667, 0.3333, 0.4194], ["N", 0.8333, 0.6667, 0.4194], ["N", 0.8333, 0.1667, 0.4194], ["Ga", 0.0, 0.5, 0.3776], ["Ga", 0.1667, 0.8333, 0.3776], ["Ga", 0.0, 0.0, 0.3776], ["Ga", 0.1667, 0.3333, 0.3776], ["Ga", 0.3333, 0.6667, 0.3776], ["Ga", 0.3333, 0.1667, 0.3776], ["Ga", 0.5, 0.5, 0.3776], ["Ga", 0.6667, 0.8333, 0.3776], ["Ga", 0.5, 0.0, 0.3776], ["Ga", 0.6667, 0.3333, 0.3776], ["Ga", 0.8333, 0.6667, 0.3776], ["Ga", 0.8333, 0.1667, 0.3776], ["N", 0.1667, 0.6667, 0.3639], ["N", 0.3333, 1.0, 0.3639], ["N", 0.1667, 0.1667, 0.3639], ["N", 0.3333, 0.5, 0.3639], ["N", 0.5, 0.8333, 0.3639], ["N", 0.5, 0.3333, 0.3639], ["N", 0.6667, 0.6667, 0.3639], ["N", 0.8333, 1.0, 0.3639], ["N", 0.6667, 0.1667, 0.3639], ["N", 0.8333, 0.5, 0.3639], ["N", 0.0, 0.8333, 0.3639], ["N", 1.0, 0.3333, 0.3639], ["H", 0.3333, 1.0, 0.3421], ["H", 0.1667, 0.1667, 0.3421], ["H", 0.3333, 0.5, 0.3421], ["H", 0.5, 0.8333, 0.3421], ["H", 0.6667, 0.6667, 0.3421], ["H", 0.6667, 0.1667, 0.3421], ["H", 0.8333, 0.5, 0.3421], ["H", 0.0, 0.8333, 0.3421], ["H", 1.0, 0.3333, 0.3421], ["Ga", 0.0005, 0.5032, 0.9988], ["Ga", 0.1671, 0.8364, 0.9988], ["Ga", 0.0035, 0.004, 0.9993], ["Ga", 0.1671, 0.3344, 0.0014], ["Ga", 0.3364, 0.6762, 0.0025], ["Ga", 0.3346, 0.1671, 0.999], ["Ga", 0.5113, 0.5035, 0.0017], ["Ga", 0.6696, 0.8353, 0.0009], ["Ga", 0.5025, 0.0028, 0.9999], ["Ga", 0.6695, 0.3361, 0.999], ["Ga", 0.8345, 0.6684, 0.9983], ["Ga", 0.8372, 0.1696, 1.0], ["N", 0.1652, 0.6697, 0.0135], ["N", 0.334, 0.0002, 0.0133], ["N", 0.171, 0.1699, 0.0139], ["N", 0.3387, 0.5044, 0.0128], ["N", 0.5041, 0.839, 0.0149], ["N", 0.502, 0.3321, 0.0135], ["N", 0.6728, 0.6708, 0.0145], ["N", 0.8389, 0.0048, 0.0138], ["N", 0.6702, 0.1701, 0.0131], ["N", 0.8338, 0.5017, 0.0134], ["N", 0.0013, 0.8359, 0.0125], ["N", 0.0019, 0.3376, 0.0136], ["Ga", 0.1654, 0.6671, 0.0553], ["Ga", 0.3332, 0.9996, 0.055], ["Ga", 0.1674, 0.1666, 0.0554], ["Ga", 0.3342, 0.5005, 0.0553], ["Ga", 0.5011, 0.8349, 0.0559], ["Ga", 0.5002, 0.3323, 0.0552], ["Ga", 0.6684, 0.6677, 0.0557], ["Ga", 0.8346, 0.001, 0.0553], ["Ga", 0.6672, 0.1673, 0.055], ["Ga", 0.8331, 0.5003, 0.0549], ["Ga", 0.9999, 0.8334, 0.0547], ["Ga", 0.9997, 0.3341, 0.0553], ["N", 0.0, 0.5, 0.0692], ["N", 0.1667, 0.8333, 0.0692], ["N", 0.0, 0.0, 0.0692], ["N", 0.1667, 0.3333, 0.0692], ["N", 0.3333, 0.6667, 0.0692], ["N", 0.3333, 0.1667, 0.0692], ["N", 0.5, 0.5, 0.0692], ["N", 0.6667, 0.8333, 0.0692], ["N", 0.5, 0.0, 0.0692], ["N", 0.6667, 0.3333, 0.0692], ["N", 0.8333, 0.6667, 0.0692], ["N", 0.8333, 0.1667, 0.0692], ["Ga", 0.0, 0.5, 0.111], ["Ga", 0.1667, 0.8333, 0.111], ["Ga", 0.0, 0.0, 0.111], ["Ga", 0.1667, 0.3333, 0.111], ["Ga", 0.3333, 0.6667, 0.111], ["Ga", 0.3333, 0.1667, 0.111], ["Ga", 0.5, 0.5, 0.111], ["Ga", 0.6667, 0.8333, 0.111], ["Ga", 0.5, 0.0, 0.111], ["Ga", 0.6667, 0.3333, 0.111], ["Ga", 0.8333, 0.6667, 0.111], ["Ga", 0.8333, 0.1667, 0.111], ["N", 0.1667, 0.6667, 0.1247], ["N", 0.3333, 1.0, 0.1247], ["N", 0.1667, 0.1667, 0.1247], ["N", 0.3333, 0.5, 0.1247], ["N", 0.5, 0.8333, 0.1247], ["N", 0.5, 0.3333, 0.1247], ["N", 0.6667, 0.6667, 0.1247], ["N", 0.8333, 1.0, 0.1247], ["N", 0.6667, 0.1667, 0.1247], ["N", 0.8333, 0.5, 0.1247], ["N", 0.0, 0.8333, 0.1247], ["N", 1.0, 0.3333, 0.1247], ["Ga", 0.1667, 0.6667, 0.1665], ["Ga", 0.3333, 1.0, 0.1665], ["Ga", 0.1667, 0.1667, 0.1665], ["Ga", 0.3333, 0.5, 0.1665], ["Ga", 0.5, 0.8333, 0.1665], ["Ga", 0.5, 0.3333, 0.1665], ["Ga", 0.6667, 0.6667, 0.1665], ["Ga", 0.8333, 1.0, 0.1665], ["Ga", 0.6667, 0.1667, 0.1665], ["Ga", 0.8333, 0.5, 0.1665], ["Ga", 0.0, 0.8333, 0.1665], ["Ga", 1.0, 0.3333, 0.1665], ["N", 0.0, 0.5, 0.1802], ["N", 0.1667, 0.8333, 0.1802], ["N", 0.0, 0.0, 0.1802], ["N", 0.1667, 0.3333, 0.1802], ["N", 0.3333, 0.6667, 0.1802], ["N", 0.3333, 0.1667, 0.1802], ["N", 0.5, 0.5, 0.1802], ["N", 0.6667, 0.8333, 0.1802], ["N", 0.5, 0.0, 0.1802], ["N", 0.6667, 0.3333, 0.1802], ["N", 0.8333, 0.6667, 0.1802], ["N", 0.8333, 0.1667, 0.1802], ["Ga", 0.0, 0.5, 0.222], ["Ga", 0.1667, 0.8333, 0.222], ["Ga", 0.0, 0.0, 0.222], ["Ga", 0.1667, 0.3333, 0.222], ["Ga", 0.3333, 0.6667, 0.222], ["Ga", 0.3333, 0.1667, 0.222], ["Ga", 0.5, 0.5, 0.222], ["Ga", 0.6667, 0.8333, 0.222], ["Ga", 0.5, 0.0, 0.222], ["Ga", 0.6667, 0.3333, 0.222], ["Ga", 0.8333, 0.6667, 0.222], ["Ga", 0.8333, 0.1667, 0.222], ["N", 0.1667, 0.6667, 0.2357], ["N", 0.3333, 1.0, 0.2357], ["N", 0.1667, 0.1667, 0.2357], ["N", 0.3333, 0.5, 0.2357], ["N", 0.5, 0.8333, 0.2357], ["N", 0.5, 0.3333, 0.2357], ["N", 0.6667, 0.6667, 0.2357], ["N", 0.8333, 1.0, 0.2357], ["N", 0.6667, 0.1667, 0.2357], ["N", 0.8333, 0.5, 0.2357], ["N", 0.0, 0.8333, 0.2357], ["N", 1.0, 0.3333, 0.2357], ["H", 0.3333, 1.0, 0.2575], ["H", 0.1667, 0.1667, 0.2575], ["H", 0.3333, 0.5, 0.2575], ["H", 0.5, 0.8333, 0.2575], ["H", 0.6667, 0.6667, 0.2575], ["H", 0.6667, 0.1667, 0.2575], ["H", 0.8333, 0.5, 0.2575], ["H", 0.0, 0.8333, 0.2575], ["H", 1.0, 0.3333, 0.2575], ["Sc", 0.3531, 0.5172, 0.9519], ["Sc", 0.4345, 0.2274, 0.7146], ["O", 0.4549, 0.8271, 0.6839], ["O", 0.5932, 0.8411, 0.7353], ["Sc", 0.4967, 0.1822, 0.9348], ["Sc", 0.2957, 0.9651, 0.6618], ["O", 0.8415, 0.2542, 0.7781], ["O", 0.6053, 0.1998, 0.7357], ["O", 0.5073, 0.0059, 0.9602], ["Sc", 0.7772, 0.4164, 0.7192], ["O", 0.1707, 0.6696, 0.9118], ["Sc", 0.8378, 0.3482, 0.9357], ["O", 0.1722, 0.3473, 0.9615], ["O", 0.6764, 0.1559, 0.9092], ["O", 0.4583, 0.7909, 0.8602], ["Si", 0.6166, 0.7319, 0.7143], ["O", 0.6983, 0.0562, 0.6891], ["O", 0.3378, 0.6812, 0.9631], ["Sc", 0.5193, 0.916, 0.8252], ["O", 0.9875, 0.3246, 0.9091], ["Sc", 0.5457, 0.9989, 0.7171], ["O", 0.3415, 0.8664, 0.7357], ["O", 0.3584, 0.004, 0.9122], ["O", 0.7017, 0.7208, 0.9036], ["O", 0.6716, 0.6643, 0.7394], ["O", 0.7533, 0.4845, 0.7589], ["O", 0.6199, 0.3841, 0.6942], ["O", 0.9715, 0.0051, 0.6377], ["O", 0.1578, 0.0022, 0.6853], ["Sc", 0.6734, 0.9897, 0.9411], ["O", 0.1754, 0.3369, 0.6399], ["O", 0.2327, 0.4206, 0.8655], ["O", 0.0174, 0.5018, 0.6415], ["O", 0.0874, 0.7884, 0.7613], ["Sc", 0.2969, 0.4192, 0.7263], ["O", 0.4858, 0.5998, 0.7864], ["O", 0.7304, 0.8078, 0.6898], ["O", 0.6405, 0.8623, 0.6385], ["O", 0.306, 0.2342, 0.8473], ["Sc", 0.0274, 0.185, 0.9379], ["O", 0.9842, 0.5043, 0.9596], ["O", 0.6921, 0.0359, 0.8557], ["Sc", 0.1615, 0.8821, 0.7218], ["O", 0.5014, 0.3467, 0.9105], ["O", 0.6724, 0.8475, 0.9629], ["Sc", 0.2947, 0.8736, 0.7778], ["O", 0.8302, 0.5037, 0.9143], ["O", 0.8645, 0.8966, 0.8631], ["Si", 0.3287, 0.5867, 0.7844], ["O", 0.8455, 0.7986, 0.784], ["Sc", 0.342, 0.4831, 0.6645], ["Sc", 0.5077, 0.9954, 0.8834], ["Sc", 0.1629, 0.4995, 0.8956], ["O", 0.4629, 0.6044, 0.7024], ["O", 0.8537, 0.3459, 0.6888], ["Sc", 0.0109, 0.6564, 0.6644], ["O", 0.9715, 0.1968, 0.8502], ["O", 0.8311, 0.654, 0.9592], ["O", 0.1452, 0.8103, 0.6373], ["O", 0.2617, 0.0828, 0.7363], ["Sc", 0.3878, 0.1378, 0.8214], ["O", 0.5207, 0.5096, 0.962], ["O", 0.3051, 0.1243, 0.6372], ["Sc", 0.1691, 0.0109, 0.9334], ["O", 0.2244, 0.9886, 0.8004], ["O", 0.8478, 0.0082, 0.9108], ["Sc", 0.6644, 0.7926, 0.774], ["Si", 0.4864, 0.8286, 0.6503], ["O", 0.4992, 0.494, 0.6396], ["O", 0.1936, 0.4883, 0.6915], ["O", 0.8305, 0.1805, 0.6413], ["O", 0.4659, 0.0893, 0.688], ["O", 0.4464, 0.0354, 0.8471], ["Sc", 0.5688, 0.4655, 0.7727], ["Sc", 0.0499, 0.9524, 0.7796], ["O", 0.8451, 0.1757, 0.9595], ["Sc", 0.9913, 0.6673, 0.9336], ["Sc", 0.3313, 0.3185, 0.8883], ["Sc", 0.8736, 0.6959, 0.7469], ["O", 0.9838, 0.8522, 0.9115], ["O", 0.3438, 0.7321, 0.7973], ["Sc", 0.6486, 0.223, 0.7775], ["O", 0.4343, 0.3726, 0.7431], ["O", 0.1143, 0.2623, 0.7418], ["Sc", 0.8484, 0.0074, 0.8315], ["O", 0.3602, 0.5337, 0.9098], ["O", 0.1639, 0.8364, 0.958], ["Sc", 0.2994, 0.69, 0.7104], ["O", 0.6551, 0.3293, 0.638], ["O", 0.9073, 0.6232, 0.7081], ["O", 0.4918, 0.0307, 0.791], ["O", 0.1751, 0.1786, 0.9117], ["Sc", 0.6588, 0.49, 0.6585], ["O", 0.8385, 0.6388, 0.6412], ["O", 0.2856, 0.5754, 0.7502], ["Sc", 0.1668, 0.2897, 0.8339], ["Sc", 0.8405, 0.156, 0.8832], ["Sc", 0.0967, 0.1042, 0.7175], ["Sc", 0.1518, 0.1436, 0.6572], ["Sc", 0.3278, 0.825, 0.9367], ["O", 0.509, 0.8563, 0.914], ["Sc", 0.0085, 0.3406, 0.6679], ["O", 0.2996, 0.3006, 0.6911], ["O", 0.3362, 0.1478, 0.9598], ["O", 0.9856, 0.921, 0.736], ["Sc", 0.517, 0.7135, 0.8906], ["Si", 0.855, 0.8658, 0.8973], ["O", 0.3709, 0.672, 0.6383], ["Sc", 0.6785, 0.2024, 0.6675], ["O", 0.5369, 0.3044, 0.7976], ["O", 0.6652, 0.3328, 0.9585], ["O", 0.0017, 0.1521, 0.6844], ["O", 0.1856, 0.7655, 0.6901], ["Sc", 0.0228, 0.2723, 0.777], ["O", 0.6801, 0.9153, 0.8051], ["O", 0.0355, 0.0353, 0.9605], ["O", 0.2071, 0.4354, 0.7987], ["Sc", 0.6706, 0.5249, 0.9321], ["O", 0.4643, 0.9553, 0.6368], ["O", 0.0225, 0.1136, 0.7998], ["Sc", 0.8153, 0.9914, 0.6674]]}, "definitions": "The barrier for holes is the channel's valence edge less the insulator's, and that for electrons is the insulator's conduction edge less the channel's. By our own rule, the glass's valence edge passes over one filled level for every 20 anions, which in oxides usually puts it 0.2 to 0.7 eV under the highest, and with nitrogen can put it further. Its conduction edge passes over up to as many empty levels that are spread over fewer than ten atoms.", "notes_on_the_results": {"known_limit": "Against 12 measured cases on GaN and SiC, ten of this method's conduction edges were within about 0.8 eV, as often high as low. MgO's was about 3 eV too low, and that of an oxide of Al and Ti 1.5 eV too high. So a change in the barrier for electrons between insulators was no better than predicting none. "}, "run_times": ["r²SCAN and HSE06 on the channel's crystal (4 atoms): 11 s on 16 vCPUs (Intel Xeon).", "melt, quench and vibrations of the glass with PET-MAD, 6 runs (107 atoms): 1,843 to 2,151 s each on 4 vCPUs (AMD EPYC).", "r²SCAN relaxation of the glass in the DFT code, 6 runs (107 atoms): 164 to 900 s each on 16 vCPUs (AMD EPYC, Intel Xeon).", "levels of the glass in the DFT code, once with HSE06 and twice with dielectric-dependent PBE0, 6 runs (107 atoms): 231 to 603 s each on 16 vCPUs (AMD EPYC, Intel Xeon).", "melt and quench of the insulator on the channel with PET-MAD, 10 runs (289 atoms): 643 to 1,403 s each on 16 vCPUs (AMD EPYC, Intel Xeon).", "r²SCAN relaxation of the stack in the DFT code, 10 runs (379 atoms): 439 to 1,582 s each on 16 vCPUs (AMD EPYC, Intel Xeon)."]}